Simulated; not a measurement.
{"material": "amorphous B₀.₇Sr₀.₃O₁.₃₅ on 4H-SiC", "family": "amorphous insulators on GaN and silicon carbide", "design": {"channel": "4H-SiC", "host": "B", "guest": "Sr", "share": 0.3, "nitrogen": 0}, "what": "one periodic stack of amorphous B₀.₇Sr₀.₃O₁.₃₅ and 4H-SiC(0001), with two interfaces", "formula": "Sr15B34C120H24O78Si120", "method": "Quenched from the melt with the learned potential PET-MAD, and partly relaxed in r²SCAN with the channel's inner planes held. The barriers use this stack's line-up, HSE06 edges for the channel, and dielectric-dependent PBE0 edges for the vibrating glass. The channel is two mirrored halves, whose backs are capped with hydrogen and face each other across a gap.", "check_against_measurements": {"summary": "Barriers for holes were compared with 18 photoemission values from three groups, mostly of simple oxides on GaN. A change of insulator within one group's values was 0.63 eV off, against 1.03 eV for predicting no change, but among the metal oxides alone it was hardly better than predicting no change. Barriers for electrons failed the same check (1.6 eV off, no better than no change), and oxynitrides, the interface's own dipole and the other properties are unchecked.", "properties": {"barrier for holes": {"bar": "missed, with an error in a change of 0.63 eV, where 0.5 was allowed and predicting no change gives 1.03", "least_change_taken_as_resolved": "0.65 eV"}}, "failed": {"barrier for electrons": "an error in a change of 1.63 eV, against a bar of 0.50 and 1.60 for predicting no change"}}, "known_limit": "Against 12 measured cases on GaN and SiC, ten of this method's conduction edges were within about 0.8 eV, as often high as low. MgO's was about 3 eV too low, and that of an oxide of Al and Ti 1.5 eV too high. So a change in the barrier for electrons between insulators was no better than predicting none.", "caveats": ["By our own rule, a cell is partly crystallised if its cations' strongest Bragg peak is over half a perfect crystal's. Glassy ones have 0.15 to 0.4 of it, and some lie between.", "The hybrid's gaps of these glasses can miss those of real films by about 2 eV either way. Silica's is 9.9 eV against a measured 8.9 (Afanas'ev and Stesmans, 2000), and MgO's barriers on GaN are 2.3 eV for holes and 0.1 for electrons, against a measured 1.2 and 2.8 (Supardan and colleagues, 2019)."], "quench_ps": 13.8, "partly_crystallised": false, "strongest_bragg_peak_of_the_cations": 0.175, "barriers_ev": {"electrons": 1.018, "holes": 3.774}, "r2scan_gap_at_one_k_point_ev": 2.976, "largest_force_left_ev_angstrom": 0.118, "structure_from_learned_potential": {"lattice_angstrom": [[9.228, 5.328, 0.0], [-9.228, 5.328, 0.0], [0.0, 0.0, 50.207]], "sites_fractional": [["Si", 0.0019, 0.5001, 0.5492], ["Si", 0.1679, 0.8354, 0.5475], ["Si", 0.9986, 0.9998, 0.5451], ["Si", 0.1663, 0.334, 0.5445], ["Si", 0.3376, 0.6729, 0.5463], ["Si", 0.3312, 0.17, 0.5448], ["Si", 0.491, 0.4931, 0.5471], ["Si", 0.6613, 0.8334, 0.545], ["Si", 0.5023, 0.0096, 0.5453], ["Si", 0.6668, 0.3335, 0.5456], ["Si", 0.8365, 0.6774, 0.5458], ["Si", 0.8244, 0.1673, 0.5462], ["C", 0.1678, 0.6674, 0.5348], ["C", 0.3328, 0.0031, 0.5337], ["C", 0.1636, 0.1664, 0.5322], ["C", 0.3326, 0.5037, 0.5331], ["C", 0.4994, 0.8392, 0.5328], ["C", 0.5002, 0.3347, 0.533], ["C", 0.6617, 0.6644, 0.5346], ["C", 0.8303, 0.0008, 0.5341], ["C", 0.6662, 0.1702, 0.5314], ["C", 0.835, 0.5055, 0.5352], ["C", 0.0023, 0.8366, 0.5325], ["C", 0.9968, 0.332, 0.5343], ["Si", 0.1666, 0.6664, 0.4967], ["Si", 0.3331, 0.0004, 0.496], ["Si", 0.1659, 0.166, 0.4952], ["Si", 0.3334, 0.5011, 0.4957], ["Si", 0.4996, 0.8345, 0.4955], ["Si", 0.5003, 0.3337, 0.4957], ["Si", 0.6652, 0.6654, 0.4962], ["Si", 0.8327, 0.0004, 0.496], ["Si", 0.6666, 0.1672, 0.495], ["Si", 0.8342, 0.5013, 0.4967], ["Si", 0.0009, 0.8338, 0.4956], ["Si", 0.9991, 0.3333, 0.4963], ["C", 0.1667, 0.5, 0.4832], ["C", 0.3333, 0.8333, 0.4832], ["C", 0.1667, 1.0, 0.4832], ["C", 0.3333, 0.3333, 0.4832], ["C", 0.5, 0.6667, 0.4832], ["C", 0.5, 0.1667, 0.4832], ["C", 0.6667, 0.5, 0.4832], ["C", 0.8333, 0.8333, 0.4832], ["C", 0.6667, 1.0, 0.4832], ["C", 0.8333, 0.3333, 0.4832], ["C", 0.0, 0.6667, 0.4832], ["C", 0.0, 0.1667, 0.4832], ["Si", 0.1667, 0.5, 0.4455], ["Si", 0.3333, 0.8333, 0.4455], ["Si", 0.1667, 1.0, 0.4455], ["Si", 0.3333, 0.3333, 0.4455], ["Si", 0.5, 0.6667, 0.4455], ["Si", 0.5, 0.1667, 0.4455], ["Si", 0.6667, 0.5, 0.4455], ["Si", 0.8333, 0.8333, 0.4455], ["Si", 0.6667, 1.0, 0.4455], ["Si", 0.8333, 0.3333, 0.4455], ["Si", 0.0, 0.6667, 0.4455], ["Si", 0.0, 0.1667, 0.4455], ["C", 0.1667, 0.6667, 0.433], ["C", 0.3333, 0.0, 0.433], ["C", 0.1667, 0.1667, 0.433], ["C", 0.3333, 0.5, 0.433], ["C", 0.5, 0.8333, 0.433], ["C", 0.5, 0.3333, 0.433], ["C", 0.6667, 0.6667, 0.433], ["C", 0.8333, 0.0, 0.433], ["C", 0.6667, 0.1667, 0.433], ["C", 0.8333, 0.5, 0.433], ["C", 0.0, 0.8333, 0.433], ["C", 0.0, 0.3333, 0.433], ["Si", 0.1667, 0.6667, 0.3954], ["Si", 0.3333, 0.0, 0.3954], ["Si", 0.1667, 0.1667, 0.3954], ["Si", 0.3333, 0.5, 0.3954], ["Si", 0.5, 0.8333, 0.3954], ["Si", 0.5, 0.3333, 0.3954], ["Si", 0.6667, 0.6667, 0.3954], ["Si", 0.8333, 0.0, 0.3954], ["Si", 0.6667, 0.1667, 0.3954], ["Si", 0.8333, 0.5, 0.3954], ["Si", 0.0, 0.8333, 0.3954], ["Si", 0.0, 0.3333, 0.3954], ["C", 1.0, 0.5, 0.3829], ["C", 0.1667, 0.8333, 0.3829], ["C", 0.0, 0.0, 0.3829], ["C", 0.1667, 0.3333, 0.3829], ["C", 0.3333, 0.6667, 0.3829], ["C", 0.3333, 0.1667, 0.3829], ["C", 0.5, 0.5, 0.3829], ["C", 0.6667, 0.8333, 0.3829], ["C", 0.5, 1.0, 0.3829], ["C", 0.6667, 0.3333, 0.3829], ["C", 0.8333, 0.6667, 0.3829], ["C", 0.8333, 0.1667, 0.3829], ["Si", 1.0, 0.5, 0.3452], ["Si", 0.1667, 0.8333, 0.3452], ["Si", 0.0, 0.0, 0.3452], ["Si", 0.1667, 0.3333, 0.3452], ["Si", 0.3333, 0.6667, 0.3452], ["Si", 0.3333, 0.1667, 0.3452], ["Si", 0.5, 0.5, 0.3452], ["Si", 0.6667, 0.8333, 0.3452], ["Si", 0.5, 1.0, 0.3452], ["Si", 0.6667, 0.3333, 0.3452], ["Si", 0.8333, 0.6667, 0.3452], ["Si", 0.8333, 0.1667, 0.3452], ["C", 0.1667, 0.6667, 0.3327], ["C", 0.3333, 0.0, 0.3327], ["C", 0.1667, 0.1667, 0.3327], ["C", 0.3333, 0.5, 0.3327], ["C", 0.5, 0.8333, 0.3327], ["C", 0.5, 0.3333, 0.3327], ["C", 0.6667, 0.6667, 0.3327], ["C", 0.8333, 0.0, 0.3327], ["C", 0.6667, 0.1667, 0.3327], ["C", 0.8333, 0.5, 0.3327], ["C", 0.0, 0.8333, 0.3327], ["C", 0.0, 0.3333, 0.3327], ["H", 0.1667, 0.6667, 0.3114], ["H", 0.3333, 0.0, 0.3114], ["H", 0.1667, 0.1667, 0.3114], ["H", 0.3333, 0.5, 0.3114], ["H", 0.5, 0.8333, 0.3114], ["H", 0.5, 0.3333, 0.3114], ["H", 0.6667, 0.6667, 0.3114], ["H", 0.8333, 0.0, 0.3114], ["H", 0.6667, 0.1667, 0.3114], ["H", 0.8333, 0.5, 0.3114], ["H", 0.0, 0.8333, 0.3114], ["H", 0.0, 0.3333, 0.3114], ["Si", 0.9965, 0.4998, 0.9996], ["Si", 0.1629, 0.8393, 0.9996], ["Si", 0.9994, 0.9975, 0.9996], ["Si", 0.171, 0.3405, 0.0001], ["Si", 0.3324, 0.665, 0.0019], ["Si", 0.3407, 0.1728, 0.9995], ["Si", 0.5041, 0.5057, 0.0015], ["Si", 0.6665, 0.828, 0.0008], ["Si", 0.4962, 0.9965, 0.9972], ["Si", 0.6603, 0.332, 0.9999], ["Si", 0.8244, 0.665, 0.9994], ["Si", 0.8322, 0.1691, 0.9997], ["C", 0.1643, 0.6694, 0.0114], ["C", 0.333, 0.0019, 0.0118], ["C", 0.1683, 0.1691, 0.0106], ["C", 0.3344, 0.5008, 0.0139], ["C", 0.4997, 0.8334, 0.0121], ["C", 0.4997, 0.3363, 0.0136], ["C", 0.6668, 0.6672, 0.015], ["C", 0.8337, 0.0016, 0.0115], ["C", 0.6635, 0.1653, 0.0115], ["C", 0.8302, 0.4991, 0.0114], ["C", 0.995, 0.8308, 0.0127], ["C", 0.0009, 0.3352, 0.0121], ["Si", 0.1659, 0.6675, 0.0498], ["Si", 0.3337, 0.0005, 0.0496], ["Si", 0.1672, 0.1672, 0.0495], ["Si", 0.3338, 0.5, 0.0508], ["Si", 0.5001, 0.8337, 0.0499], ["Si", 0.5, 0.3337, 0.0505], ["Si", 0.6669, 0.6668, 0.0511], ["Si", 0.8335, 0.0002, 0.0497], ["Si", 0.6656, 0.166, 0.0495], ["Si", 0.8326, 0.4999, 0.0497], ["Si", 0.9987, 0.8326, 0.0501], ["Si", 0.0001, 0.3337, 0.05], ["C", 0.1667, 0.5, 0.0626], ["C", 0.3333, 0.8333, 0.0626], ["C", 0.1667, 1.0, 0.0626], ["C", 0.3333, 0.3333, 0.0626], ["C", 0.5, 0.6667, 0.0626], ["C", 0.5, 0.1667, 0.0626], ["C", 0.6667, 0.5, 0.0626], ["C", 0.8333, 0.8333, 0.0626], ["C", 0.6667, 1.0, 0.0626], ["C", 0.8333, 0.3333, 0.0626], ["C", 0.0, 0.6667, 0.0626], ["C", 0.0, 0.1667, 0.0626], ["Si", 0.1667, 0.5, 0.1003], ["Si", 0.3333, 0.8333, 0.1003], ["Si", 0.1667, 1.0, 0.1003], ["Si", 0.3333, 0.3333, 0.1003], ["Si", 0.5, 0.6667, 0.1003], ["Si", 0.5, 0.1667, 0.1003], ["Si", 0.6667, 0.5, 0.1003], ["Si", 0.8333, 0.8333, 0.1003], ["Si", 0.6667, 1.0, 0.1003], ["Si", 0.8333, 0.3333, 0.1003], ["Si", 0.0, 0.6667, 0.1003], ["Si", 0.0, 0.1667, 0.1003], ["C", 0.1667, 0.6667, 0.1129], ["C", 0.3333, 0.0, 0.1129], ["C", 0.1667, 0.1667, 0.1129], ["C", 0.3333, 0.5, 0.1129], ["C", 0.5, 0.8333, 0.1129], ["C", 0.5, 0.3333, 0.1129], ["C", 0.6667, 0.6667, 0.1129], ["C", 0.8333, 0.0, 0.1129], ["C", 0.6667, 0.1667, 0.1129], ["C", 0.8333, 0.5, 0.1129], ["C", 0.0, 0.8333, 0.1129], ["C", 0.0, 0.3333, 0.1129], ["Si", 0.1667, 0.6667, 0.1505], ["Si", 0.3333, 0.0, 0.1505], ["Si", 0.1667, 0.1667, 0.1505], ["Si", 0.3333, 0.5, 0.1505], ["Si", 0.5, 0.8333, 0.1505], ["Si", 0.5, 0.3333, 0.1505], ["Si", 0.6667, 0.6667, 0.1505], ["Si", 0.8333, 0.0, 0.1505], ["Si", 0.6667, 0.1667, 0.1505], ["Si", 0.8333, 0.5, 0.1505], ["Si", 0.0, 0.8333, 0.1505], ["Si", 0.0, 0.3333, 0.1505], ["C", 1.0, 0.5, 0.1629], ["C", 0.1667, 0.8333, 0.1629], ["C", 0.0, 0.0, 0.1629], ["C", 0.1667, 0.3333, 0.1629], ["C", 0.3333, 0.6667, 0.1629], ["C", 0.3333, 0.1667, 0.1629], ["C", 0.5, 0.5, 0.1629], ["C", 0.6667, 0.8333, 0.1629], ["C", 0.5, 1.0, 0.1629], ["C", 0.6667, 0.3333, 0.1629], ["C", 0.8333, 0.6667, 0.1629], ["C", 0.8333, 0.1667, 0.1629], ["Si", 1.0, 0.5, 0.2006], ["Si", 0.1667, 0.8333, 0.2006], ["Si", 0.0, 0.0, 0.2006], ["Si", 0.1667, 0.3333, 0.2006], ["Si", 0.3333, 0.6667, 0.2006], ["Si", 0.3333, 0.1667, 0.2006], ["Si", 0.5, 0.5, 0.2006], ["Si", 0.6667, 0.8333, 0.2006], ["Si", 0.5, 1.0, 0.2006], ["Si", 0.6667, 0.3333, 0.2006], ["Si", 0.8333, 0.6667, 0.2006], ["Si", 0.8333, 0.1667, 0.2006], ["C", 0.1667, 0.6667, 0.2132], ["C", 0.3333, 0.0, 0.2132], ["C", 0.1667, 0.1667, 0.2132], ["C", 0.3333, 0.5, 0.2132], ["C", 0.5, 0.8333, 0.2132], ["C", 0.5, 0.3333, 0.2132], ["C", 0.6667, 0.6667, 0.2132], ["C", 0.8333, 0.0, 0.2132], ["C", 0.6667, 0.1667, 0.2132], ["C", 0.8333, 0.5, 0.2132], ["C", 0.0, 0.8333, 0.2132], ["C", 0.0, 0.3333, 0.2132], ["H", 0.1667, 0.6667, 0.2345], ["H", 0.3333, 0.0, 0.2345], ["H", 0.1667, 0.1667, 0.2345], ["H", 0.3333, 0.5, 0.2345], ["H", 0.5, 0.8333, 0.2345], ["H", 0.5, 0.3333, 0.2345], ["H", 0.6667, 0.6667, 0.2345], ["H", 0.8333, 0.0, 0.2345], ["H", 0.6667, 0.1667, 0.2345], ["H", 0.8333, 0.5, 0.2345], ["H", 0.0, 0.8333, 0.2345], ["H", 0.0, 0.3333, 0.2345], ["Sr", 0.3449, 0.004, 0.9252], ["O", 0.999, 0.664, 0.6585], ["O", 0.7147, 0.6183, 0.8741], ["O", 0.3648, 0.2367, 0.8166], ["O", 0.3209, 0.6404, 0.9692], ["O", 0.3569, 0.8983, 0.8287], ["Sr", 0.5991, 0.9612, 0.8462], ["B", 0.6544, 0.1713, 0.5877], ["O", 0.7381, 0.08, 0.9265], ["B", 0.3323, 0.8774, 0.6866], ["B", 0.9486, 0.8548, 0.5918], ["O", 0.7818, 0.0032, 0.6328], ["Sr", 0.8506, 0.8485, 0.9057], ["Sr", 0.618, 0.2367, 0.688], ["O", 0.2099, 0.3844, 0.8779], ["O", 0.2811, 0.2917, 0.615], ["O", 0.6579, 0.9127, 0.8922], ["B", 0.763, 0.9143, 0.7788], ["B", 0.517, 0.1288, 0.7671], ["O", 0.8384, 0.1821, 0.9674], ["B", 0.7646, 0.3607, 0.8199], ["O", 0.7798, 0.489, 0.7446], ["B", 0.5077, 0.2774, 0.9531], ["B", 0.6702, 0.0383, 0.9009], ["B", 0.9896, 0.0637, 0.8447], ["Sr", 0.1838, 0.1491, 0.6851], ["O", 0.0287, 0.23, 0.7596], ["Sr", 0.9045, 0.5849, 0.612], ["O", 0.8255, 0.4827, 0.8086], ["O", 0.8551, 0.336, 0.931], ["O", 0.9878, 0.985, 0.578], ["B", 0.6593, 0.9201, 0.6242], ["O", 0.6185, 0.7281, 0.8411], ["O", 0.1905, 0.3763, 0.9673], ["O", 0.7918, 0.6589, 0.9673], ["B", 0.3289, 0.3849, 0.637], ["O", 0.1861, 0.3263, 0.5766], ["B", 0.893, 0.4966, 0.7283], ["O", 0.5237, 0.0399, 0.5778], ["O", 0.9691, 0.9368, 0.7047], ["O", 0.4062, 0.9968, 0.6988], ["O", 0.5167, 0.009, 0.7765], ["O", 0.667, 0.3072, 0.5777], ["O", 0.6373, 0.6561, 0.9298], ["O", 0.3228, 0.1931, 0.5769], ["O", 0.8671, 0.4181, 0.7067], ["O", 0.5029, 0.2852, 0.9266], ["Sr", 0.438, 0.4466, 0.9022], ["B", 0.6683, 0.6722, 0.8566], ["B", 0.6563, 0.6526, 0.9572], ["O", 0.7022, 0.2454, 0.8332], ["Sr", 0.733, 0.3577, 0.8824], ["O", 0.4791, 0.4476, 0.6418], ["B", 0.8489, 0.1345, 0.6889], ["O", 0.4778, 0.3207, 0.8621], ["B", 0.3929, 0.2195, 0.7397], ["O", 0.6483, 0.2552, 0.7637], ["O", 0.6034, 0.1034, 0.8896], ["O", 0.2931, 0.7597, 0.9124], ["O", 0.9944, 0.4965, 0.967], ["O", 0.6622, 0.3768, 0.6415], ["O", 0.7019, 0.7591, 0.7075], ["O", 0.5361, 0.3258, 0.7309], ["O", 0.4852, 0.9821, 0.9654], ["B", 0.0869, 0.3728, 0.875], ["O", 0.051, 0.5676, 0.9222], ["O", 0.7896, 0.163, 0.5786], ["B", 0.5082, 0.7785, 0.5902], ["O", 0.0324, 0.1306, 0.8231], ["O", 0.8534, 0.7191, 0.5782], ["O", 0.6665, 0.7975, 0.9692], ["O", 0.7155, 0.0677, 0.6944], ["B", 0.836, 0.8469, 0.7059], ["Sr", 0.2756, 0.0225, 0.6132], ["B", 0.9656, 0.4663, 0.9407], ["O", 0.0084, 0.9838, 0.9672], ["Sr", 0.1527, 0.1148, 0.7848], ["O", 0.4255, 0.2163, 0.658], ["O", 0.0286, 0.5973, 0.7394], ["O", 0.3719, 0.1929, 0.9668], ["Sr", 0.0748, 0.4821, 0.6731], ["O", 0.8607, 0.877, 0.7788], ["O", 0.1691, 0.9331, 0.6616], ["B", 0.6539, 0.3589, 0.7468], ["O", 0.1506, 0.8608, 0.9671], ["O", 0.2751, 0.2121, 0.731], ["O", 0.8657, 0.3471, 0.6382], ["O", 0.451, 0.4558, 0.579], ["O", 0.6354, 0.3249, 0.9675], ["O", 0.0872, 0.9301, 0.9269], ["B", 0.0761, 0.8001, 0.6595], ["O", 0.3917, 0.1241, 0.7596], ["B", 0.8066, 0.2, 0.942], ["B", 0.5164, 0.343, 0.6461], ["Sr", 0.5222, 0.8251, 0.716], ["O", 0.526, 0.8265, 0.6171], ["O", 0.1525, 0.8793, 0.8003], ["O", 0.2513, 0.528, 0.9285], ["Sr", 0.9251, 0.6887, 0.7801], ["O", 0.2902, 0.7005, 0.7377], ["O", 0.1307, 0.4482, 0.7293], ["O", 0.6694, 0.9183, 0.7573], ["B", 0.2001, 0.6278, 0.92], ["O", 0.9881, 0.8523, 0.6165], ["O", 0.7018, 0.9682, 0.7989], ["Sr", 0.9926, 0.2358, 0.6116], ["O", 0.2897, 0.7504, 0.6784], ["O", 0.1704, 0.8432, 0.5791], ["O", 0.6425, 0.1726, 0.6166], ["B", 0.4204, 0.2786, 0.8393], ["O", 0.638, 0.8234, 0.5778], ["O", 0.964, 0.3622, 0.8726], ["O", 0.9407, 0.9924, 0.8658], ["O", 0.5235, 0.5266, 0.9694], ["O", 0.0034, 0.4889, 0.5808], ["O", 0.9815, 0.2114, 0.6837], ["B", 0.3172, 0.323, 0.5869], ["B", 0.253, 0.51, 0.9556], ["B", 0.0773, 0.922, 0.9531], ["O", 0.2309, 0.3922, 0.6525], ["B", 0.6209, 0.9722, 0.7777], ["O", 0.3752, 0.6981, 0.5792], ["B", 0.1594, 0.5962, 0.7362], ["B", 0.7257, 0.2947, 0.6317], ["Sr", 0.518, 0.8088, 0.9354], ["B", 0.0781, 0.3348, 0.7445], ["B", 0.2568, 0.8904, 0.8146]]}, "structure_after_r2scan": {"lattice_angstrom": [[9.228, 5.328, 0.0], [-9.228, 5.328, 0.0], [0.0, 0.0, 50.207]], "sites_fractional": [["Si", 0.0017, 0.4995, 0.5486], ["Si", 0.1675, 0.8332, 0.5469], ["Si", 0.9984, 0.997, 0.5447], ["Si", 0.1658, 0.3317, 0.545], ["Si", 0.3356, 0.6696, 0.5456], ["Si", 0.3311, 0.1684, 0.5449], ["Si", 0.4907, 0.4911, 0.5471], ["Si", 0.6607, 0.831, 0.5452], ["Si", 0.5025, 0.007, 0.545], ["Si", 0.6672, 0.3311, 0.5458], ["Si", 0.8367, 0.6744, 0.5458], ["Si", 0.8264, 0.1659, 0.5453], ["C", 0.1674, 0.6662, 0.5343], ["C", 0.3331, 0.0017, 0.5338], ["C", 0.1635, 0.1646, 0.5324], ["C", 0.3318, 0.501, 0.5333], ["C", 0.4992, 0.837, 0.5328], ["C", 0.5007, 0.3329, 0.5333], ["C", 0.6619, 0.6629, 0.535], ["C", 0.8302, 0.9985, 0.5341], ["C", 0.6664, 0.1683, 0.5314], ["C", 0.834, 0.5032, 0.5351], ["C", 0.0017, 0.8343, 0.5324], ["C", 0.9978, 0.3312, 0.5343], ["Si", 0.1666, 0.6662, 0.4964], ["Si", 0.3332, 0.0003, 0.4959], ["Si", 0.1658, 0.1657, 0.4953], ["Si", 0.333, 0.5004, 0.4958], ["Si", 0.4996, 0.8342, 0.4955], ["Si", 0.5006, 0.3334, 0.4958], ["Si", 0.6652, 0.665, 0.4963], ["Si", 0.8326, 0.9998, 0.4958], ["Si", 0.6665, 0.167, 0.4949], ["Si", 0.8337, 0.5008, 0.4966], ["Si", 0.0008, 0.8334, 0.4954], ["Si", 0.9996, 0.3332, 0.4962], ["C", 0.1667, 0.5, 0.4832], ["C", 0.3333, 0.8333, 0.4832], ["C", 0.1667, 1.0, 0.4832], ["C", 0.3333, 0.3333, 0.4832], ["C", 0.5, 0.6667, 0.4832], ["C", 0.5, 0.1667, 0.4832], ["C", 0.6667, 0.5, 0.4832], ["C", 0.8333, 0.8333, 0.4832], ["C", 0.6667, 1.0, 0.4832], ["C", 0.8333, 0.3333, 0.4832], ["C", 0.0, 0.6667, 0.4832], ["C", 0.0, 0.1667, 0.4832], ["Si", 0.1667, 0.5, 0.4455], ["Si", 0.3333, 0.8333, 0.4455], ["Si", 0.1667, 1.0, 0.4455], ["Si", 0.3333, 0.3333, 0.4455], ["Si", 0.5, 0.6667, 0.4455], ["Si", 0.5, 0.1667, 0.4455], ["Si", 0.6667, 0.5, 0.4455], ["Si", 0.8333, 0.8333, 0.4455], ["Si", 0.6667, 1.0, 0.4455], ["Si", 0.8333, 0.3333, 0.4455], ["Si", 0.0, 0.6667, 0.4455], ["Si", 0.0, 0.1667, 0.4455], ["C", 0.1667, 0.6667, 0.433], ["C", 0.3333, 0.0, 0.433], ["C", 0.1667, 0.1667, 0.433], ["C", 0.3333, 0.5, 0.433], ["C", 0.5, 0.8333, 0.433], ["C", 0.5, 0.3333, 0.433], ["C", 0.6667, 0.6667, 0.433], ["C", 0.8333, 0.0, 0.433], ["C", 0.6667, 0.1667, 0.433], ["C", 0.8333, 0.5, 0.433], ["C", 0.0, 0.8333, 0.433], ["C", 0.0, 0.3333, 0.433], ["Si", 0.1667, 0.6667, 0.3954], ["Si", 0.3333, 0.0, 0.3954], ["Si", 0.1667, 0.1667, 0.3954], ["Si", 0.3333, 0.5, 0.3954], ["Si", 0.5, 0.8333, 0.3954], ["Si", 0.5, 0.3333, 0.3954], ["Si", 0.6667, 0.6667, 0.3954], ["Si", 0.8333, 0.0, 0.3954], ["Si", 0.6667, 0.1667, 0.3954], ["Si", 0.8333, 0.5, 0.3954], ["Si", 0.0, 0.8333, 0.3954], ["Si", 0.0, 0.3333, 0.3954], ["C", 1.0, 0.5, 0.3829], ["C", 0.1667, 0.8333, 0.3829], ["C", 0.0, 0.0, 0.3829], ["C", 0.1667, 0.3333, 0.3829], ["C", 0.3333, 0.6667, 0.3829], ["C", 0.3333, 0.1667, 0.3829], ["C", 0.5, 0.5, 0.3829], ["C", 0.6667, 0.8333, 0.3829], ["C", 0.5, 1.0, 0.3829], ["C", 0.6667, 0.3333, 0.3829], ["C", 0.8333, 0.6667, 0.3829], ["C", 0.8333, 0.1667, 0.3829], ["Si", 1.0, 0.5, 0.3452], ["Si", 0.1667, 0.8333, 0.3452], ["Si", 0.0, 0.0, 0.3452], ["Si", 0.1667, 0.3333, 0.3452], ["Si", 0.3333, 0.6667, 0.3452], ["Si", 0.3333, 0.1667, 0.3452], ["Si", 0.5, 0.5, 0.3452], ["Si", 0.6667, 0.8333, 0.3452], ["Si", 0.5, 1.0, 0.3452], ["Si", 0.6667, 0.3333, 0.3452], ["Si", 0.8333, 0.6667, 0.3452], ["Si", 0.8333, 0.1667, 0.3452], ["C", 0.1667, 0.6667, 0.3327], ["C", 0.3333, 0.0, 0.3327], ["C", 0.1667, 0.1667, 0.3327], ["C", 0.3333, 0.5, 0.3327], ["C", 0.5, 0.8333, 0.3327], ["C", 0.5, 0.3333, 0.3327], ["C", 0.6667, 0.6667, 0.3327], ["C", 0.8333, 0.0, 0.3327], ["C", 0.6667, 0.1667, 0.3327], ["C", 0.8333, 0.5, 0.3327], ["C", 0.0, 0.8333, 0.3327], ["C", 0.0, 0.3333, 0.3327], ["H", 0.1667, 0.6667, 0.3114], ["H", 0.3333, 0.0, 0.3114], ["H", 0.1667, 0.1667, 0.3114], ["H", 0.3333, 0.5, 0.3114], ["H", 0.5, 0.8333, 0.3114], ["H", 0.5, 0.3333, 0.3114], ["H", 0.6667, 0.6667, 0.3114], ["H", 0.8333, 0.0, 0.3114], ["H", 0.6667, 0.1667, 0.3114], ["H", 0.8333, 0.5, 0.3114], ["H", 0.0, 0.8333, 0.3114], ["H", 0.0, 0.3333, 0.3114], ["Si", 0.9962, 0.4983, 0.9997], ["Si", 0.1628, 0.8385, 0.9997], ["Si", 0.999, 0.9968, 0.9997], ["Si", 0.1702, 0.3387, 0.0002], ["Si", 0.3313, 0.6636, 0.0019], ["Si", 0.3405, 0.1715, 0.9996], ["Si", 0.5038, 0.5045, 0.0014], ["Si", 0.6666, 0.8272, 0.0008], ["Si", 0.4963, 0.9952, 0.9974], ["Si", 0.6611, 0.331, 0.0001], ["Si", 0.8251, 0.6643, 0.9996], ["Si", 0.8324, 0.1675, 0.0002], ["C", 0.1638, 0.6685, 0.0113], ["C", 0.3332, 0.0009, 0.0118], ["C", 0.1681, 0.1681, 0.0106], ["C", 0.3342, 0.4997, 0.0138], ["C", 0.4994, 0.8319, 0.0119], ["C", 0.4999, 0.3357, 0.0135], ["C", 0.6666, 0.6661, 0.0149], ["C", 0.8334, 0.0004, 0.0116], ["C", 0.6638, 0.1644, 0.0115], ["C", 0.8307, 0.4985, 0.0114], ["C", 0.9952, 0.8302, 0.0127], ["C", 0.0007, 0.3342, 0.0122], ["Si", 0.1658, 0.6674, 0.0498], ["Si", 0.3337, 0.0003, 0.0496], ["Si", 0.1672, 0.167, 0.0495], ["Si", 0.3339, 0.4998, 0.0507], ["Si", 0.5, 0.8333, 0.0498], ["Si", 0.5, 0.3337, 0.0505], ["Si", 0.6668, 0.6665, 0.0511], ["Si", 0.8333, 0.9997, 0.0498], ["Si", 0.6656, 0.1658, 0.0496], ["Si", 0.8326, 0.4997, 0.0497], ["Si", 0.9986, 0.8323, 0.0501], ["Si", 0.0001, 0.3336, 0.05], ["C", 0.1667, 0.5, 0.0626], ["C", 0.3333, 0.8333, 0.0626], ["C", 0.1667, 1.0, 0.0626], ["C", 0.3333, 0.3333, 0.0626], ["C", 0.5, 0.6667, 0.0626], ["C", 0.5, 0.1667, 0.0626], ["C", 0.6667, 0.5, 0.0626], ["C", 0.8333, 0.8333, 0.0626], ["C", 0.6667, 1.0, 0.0626], ["C", 0.8333, 0.3333, 0.0626], ["C", 0.0, 0.6667, 0.0626], ["C", 0.0, 0.1667, 0.0626], ["Si", 0.1667, 0.5, 0.1003], ["Si", 0.3333, 0.8333, 0.1003], ["Si", 0.1667, 1.0, 0.1003], ["Si", 0.3333, 0.3333, 0.1003], ["Si", 0.5, 0.6667, 0.1003], ["Si", 0.5, 0.1667, 0.1003], ["Si", 0.6667, 0.5, 0.1003], ["Si", 0.8333, 0.8333, 0.1003], ["Si", 0.6667, 1.0, 0.1003], ["Si", 0.8333, 0.3333, 0.1003], ["Si", 0.0, 0.6667, 0.1003], ["Si", 0.0, 0.1667, 0.1003], ["C", 0.1667, 0.6667, 0.1129], ["C", 0.3333, 0.0, 0.1129], ["C", 0.1667, 0.1667, 0.1129], ["C", 0.3333, 0.5, 0.1129], ["C", 0.5, 0.8333, 0.1129], ["C", 0.5, 0.3333, 0.1129], ["C", 0.6667, 0.6667, 0.1129], ["C", 0.8333, 0.0, 0.1129], ["C", 0.6667, 0.1667, 0.1129], ["C", 0.8333, 0.5, 0.1129], ["C", 0.0, 0.8333, 0.1129], ["C", 0.0, 0.3333, 0.1129], ["Si", 0.1667, 0.6667, 0.1505], ["Si", 0.3333, 0.0, 0.1505], ["Si", 0.1667, 0.1667, 0.1505], ["Si", 0.3333, 0.5, 0.1505], ["Si", 0.5, 0.8333, 0.1505], ["Si", 0.5, 0.3333, 0.1505], ["Si", 0.6667, 0.6667, 0.1505], ["Si", 0.8333, 0.0, 0.1505], ["Si", 0.6667, 0.1667, 0.1505], ["Si", 0.8333, 0.5, 0.1505], ["Si", 0.0, 0.8333, 0.1505], ["Si", 0.0, 0.3333, 0.1505], ["C", 1.0, 0.5, 0.1629], ["C", 0.1667, 0.8333, 0.1629], ["C", 0.0, 0.0, 0.1629], ["C", 0.1667, 0.3333, 0.1629], ["C", 0.3333, 0.6667, 0.1629], ["C", 0.3333, 0.1667, 0.1629], ["C", 0.5, 0.5, 0.1629], ["C", 0.6667, 0.8333, 0.1629], ["C", 0.5, 1.0, 0.1629], ["C", 0.6667, 0.3333, 0.1629], ["C", 0.8333, 0.6667, 0.1629], ["C", 0.8333, 0.1667, 0.1629], ["Si", 1.0, 0.5, 0.2006], ["Si", 0.1667, 0.8333, 0.2006], ["Si", 0.0, 0.0, 0.2006], ["Si", 0.1667, 0.3333, 0.2006], ["Si", 0.3333, 0.6667, 0.2006], ["Si", 0.3333, 0.1667, 0.2006], ["Si", 0.5, 0.5, 0.2006], ["Si", 0.6667, 0.8333, 0.2006], ["Si", 0.5, 1.0, 0.2006], ["Si", 0.6667, 0.3333, 0.2006], ["Si", 0.8333, 0.6667, 0.2006], ["Si", 0.8333, 0.1667, 0.2006], ["C", 0.1667, 0.6667, 0.2132], ["C", 0.3333, 0.0, 0.2132], ["C", 0.1667, 0.1667, 0.2132], ["C", 0.3333, 0.5, 0.2132], ["C", 0.5, 0.8333, 0.2132], ["C", 0.5, 0.3333, 0.2132], ["C", 0.6667, 0.6667, 0.2132], ["C", 0.8333, 0.0, 0.2132], ["C", 0.6667, 0.1667, 0.2132], ["C", 0.8333, 0.5, 0.2132], ["C", 0.0, 0.8333, 0.2132], ["C", 0.0, 0.3333, 0.2132], ["H", 0.1667, 0.6667, 0.2345], ["H", 0.3333, 0.0, 0.2345], ["H", 0.1667, 0.1667, 0.2345], ["H", 0.3333, 0.5, 0.2345], ["H", 0.5, 0.8333, 0.2345], ["H", 0.5, 0.3333, 0.2345], ["H", 0.6667, 0.6667, 0.2345], ["H", 0.8333, 0.0, 0.2345], ["H", 0.6667, 0.1667, 0.2345], ["H", 0.8333, 0.5, 0.2345], ["H", 0.0, 0.8333, 0.2345], ["H", 0.0, 0.3333, 0.2345], ["Sr", 0.3418, 0.0, 0.9267], ["O", 0.0493, 0.643, 0.6546], ["O", 0.7236, 0.6235, 0.8739], ["O", 0.414, 0.2347, 0.8167], ["O", 0.3178, 0.6372, 0.9691], ["O", 0.4058, 0.9006, 0.8303], ["Sr", 0.6522, 0.9769, 0.8471], ["B", 0.6623, 0.1669, 0.5873], ["O", 0.7416, 0.0714, 0.9272], ["B", 0.3668, 0.8488, 0.6904], ["B", 0.9539, 0.85, 0.5918], ["O", 0.7618, 0.9654, 0.637], ["Sr", 0.8502, 0.8492, 0.9065], ["Sr", 0.663, 0.2143, 0.6877], ["O", 0.2169, 0.371, 0.8787], ["O", 0.2851, 0.2937, 0.6158], ["O", 0.6545, 0.9018, 0.8934], ["B", 0.828, 0.915, 0.7809], ["B", 0.5741, 0.1183, 0.7698], ["O", 0.8412, 0.1773, 0.9678], ["B", 0.797, 0.3668, 0.8205], ["O", 0.8303, 0.4752, 0.7454], ["B", 0.5097, 0.2741, 0.9535], ["B", 0.6743, 0.0315, 0.9018], ["B", 0.0022, 0.0588, 0.8443], ["Sr", 0.2284, 0.1248, 0.6866], ["O", 0.0915, 0.2291, 0.7581], ["Sr", 0.9068, 0.5782, 0.6117], ["O", 0.8636, 0.4866, 0.8085], ["O", 0.8566, 0.328, 0.9311], ["O", 0.9871, 0.9799, 0.578], ["B", 0.6424, 0.8873, 0.6268], ["O", 0.6319, 0.7261, 0.8386], ["O", 0.1889, 0.3728, 0.9672], ["O", 0.7931, 0.658, 0.9674], ["B", 0.3552, 0.3645, 0.639], ["O", 0.1838, 0.3191, 0.5773], ["B", 0.9414, 0.4818, 0.7286], ["O", 0.5257, 0.0361, 0.5779], ["O", 0.0108, 0.8951, 0.7029], ["O", 0.4479, 0.9744, 0.6998], ["O", 0.5777, 0.0008, 0.7794], ["O", 0.6704, 0.302, 0.5781], ["O", 0.6411, 0.6562, 0.9298], ["O", 0.324, 0.19, 0.5775], ["O", 0.9119, 0.3991, 0.7075], ["O", 0.5054, 0.2803, 0.9268], ["Sr", 0.445, 0.444, 0.9036], ["B", 0.6789, 0.6733, 0.8554], ["B", 0.6587, 0.6527, 0.9575], ["O", 0.7282, 0.2524, 0.8339], ["Sr", 0.7472, 0.357, 0.8845], ["O", 0.5078, 0.4233, 0.6391], ["B", 0.8913, 0.1134, 0.6981], ["O", 0.4996, 0.3192, 0.8637], ["B", 0.4447, 0.1987, 0.7416], ["O", 0.7036, 0.2446, 0.7656], ["O", 0.6206, 0.1047, 0.8891], ["O", 0.2886, 0.7566, 0.9128], ["O", 0.9939, 0.493, 0.9669], ["O", 0.699, 0.3665, 0.6431], ["O", 0.743, 0.7317, 0.7099], ["O", 0.5867, 0.305, 0.732], ["O", 0.4857, 0.9799, 0.9654], ["B", 0.0938, 0.3587, 0.8758], ["O", 0.0463, 0.561, 0.9219], ["O", 0.7935, 0.1576, 0.578], ["B", 0.5018, 0.7676, 0.5898], ["O", 0.0891, 0.1232, 0.8257], ["O", 0.8577, 0.7147, 0.5785], ["O", 0.6678, 0.7965, 0.9691], ["O", 0.7571, 0.0478, 0.7032], ["B", 0.8771, 0.8123, 0.7061], ["Sr", 0.3107, 0.0134, 0.6099], ["B", 0.9647, 0.4604, 0.9409], ["O", 0.0067, 0.9823, 0.9672], ["Sr", 0.2035, 0.1088, 0.7863], ["O", 0.4657, 0.2065, 0.6608], ["O", 0.0777, 0.5864, 0.7389], ["O", 0.3734, 0.1912, 0.9668], ["Sr", 0.1083, 0.4507, 0.6726], ["O", 0.9302, 0.8837, 0.7801], ["O", 0.2197, 0.9118, 0.6588], ["B", 0.7059, 0.3435, 0.7478], ["O", 0.1503, 0.8608, 0.967], ["O", 0.3246, 0.1863, 0.7328], ["O", 0.8817, 0.3025, 0.641], ["O", 0.4503, 0.4538, 0.5791], ["O", 0.6375, 0.3236, 0.9676], ["O", 0.0856, 0.9294, 0.9269], ["B", 0.1289, 0.7782, 0.657], ["O", 0.4472, 0.1097, 0.7623], ["B", 0.8091, 0.1927, 0.9426], ["B", 0.5511, 0.329, 0.6472], ["Sr", 0.5641, 0.7979, 0.7201], ["O", 0.5119, 0.8015, 0.6178], ["O", 0.2018, 0.8741, 0.8011], ["O", 0.2476, 0.5248, 0.9286], ["Sr", 0.9832, 0.6856, 0.7794], ["O", 0.3378, 0.6932, 0.7441], ["O", 0.1916, 0.4484, 0.7282], ["O", 0.717, 0.8938, 0.7611], ["B", 0.1966, 0.624, 0.9202], ["O", 0.991, 0.8513, 0.6169], ["O", 0.7814, 0.9859, 0.8001], ["Sr", 0.9807, 0.1717, 0.6099], ["O", 0.3135, 0.7162, 0.6848], ["O", 0.1681, 0.8399, 0.5786], ["O", 0.6564, 0.1631, 0.6164], ["B", 0.4549, 0.2758, 0.8402], ["O", 0.6341, 0.8194, 0.5782], ["O", 0.9704, 0.3464, 0.8731], ["O", 0.9102, 0.9919, 0.8623], ["O", 0.524, 0.5259, 0.9691], ["O", 0.0036, 0.4929, 0.5803], ["O", 0.0232, 0.1876, 0.6923], ["B", 0.3186, 0.321, 0.5873], ["B", 0.2498, 0.5062, 0.9558], ["B", 0.0755, 0.9208, 0.9533], ["O", 0.2759, 0.3615, 0.66], ["B", 0.6833, 0.9668, 0.7804], ["O", 0.3698, 0.6925, 0.5787], ["B", 0.2115, 0.5904, 0.7377], ["B", 0.7507, 0.2746, 0.6326], ["Sr", 0.5139, 0.8026, 0.9363], ["B", 0.1401, 0.3325, 0.7427], ["B", 0.3056, 0.8883, 0.8159]]}, "definitions": "The barrier for holes is the channel's valence edge less the insulator's, and that for electrons is the insulator's conduction edge less the channel's. By our own rule, the glass's valence edge passes over one filled level for every 20 anions, which in oxides usually puts it 0.2 to 0.7 eV under the highest, and with nitrogen can put it further. Its conduction edge passes over up to as many empty levels that are spread over fewer than ten atoms.", "run_times": ["r²SCAN and HSE06 on the channel's crystal (8 atoms): 8 s on 16 vCPUs (Intel Xeon).", "melt, quench and vibrations of the glass with PET-MAD, 6 runs (122 atoms): 3,415 to 3,608 s each on 4 vCPUs (AMD EPYC).", "r²SCAN relaxation of the glass in the DFT code, 6 runs (122 atoms): 306 to 1,105 s each on 16 vCPUs (AMD EPYC, Intel Xeon).", "levels of the glass in the DFT code, once with HSE06 and twice with dielectric-dependent PBE0, 6 runs (122 atoms): 267 to 363 s each on 16 vCPUs (AMD EPYC).", "melt and quench of the insulator on the channel with PET-MAD, 10 runs (295 atoms): 872 to 2,196 s each on 16 vCPUs (AMD EPYC, Intel Xeon).", "r²SCAN relaxation of the stack in the DFT code, 10 runs (391 atoms): 268 to 475 s each on 16 vCPUs (AMD EPYC, Intel Xeon)."]}